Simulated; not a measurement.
{"formula": "La8Ag2Au", "space_group": "C2/m", "property": "orbital make-up of the electronic states", "method": {"name": "r²SCAN, with Löwdin's projections of the states", "program": "our DFT code", "known_error": "In our tests on 61 crystals, our DFT code and VASP agreed within 0.05 eV on a centre and 1 point on a share nine times in ten, but another choice of orbitals often changes a share by 10 to 60% of itself, and typically moves a centre by 0.1 eV, or by 0.3 for an early metal's d and 0.7 for a metal's p."}, "notes": ["Our DFT code projects the states on free atoms' orbitals, made orthogonal by Löwdin's method, and our own script averages over energy, so counts and shares are approximate.", "A shell's centre is the mean energy of the middle 80% of its filled states, over all its element's atoms, and its marks are the means around their 10% and 90% points. Its count includes its share of the bonds, so a formally empty shell has one too.", "Energies are from the Fermi level, and states are counted down to −12 eV, or −17 for La 5d. A shell may have gaps between its marks, so its centre is a mean and needn't be a level. Weight in a distant band can pull a mark far out, and the centre too.", "Densities of states are of both spins, and are converged to about 5%, except beside narrow peaks and in dips. Those at the Fermi level are averaged over about 0.1 eV, so beside a steep edge they take in its tail.", "The rest of the states lies in shells that aren't named, such as most elements' outer s, or in no orbital, as between the atoms. Most metals' empty p shells aren't projected on, so their neighbours' counts and shares take in part of that weight.", "The d shell of La is wide enough to take in part of the neighbours' states, so its weight in the filled states and at the Fermi level can be too high.", "The f shell of La is empty in the free atom, so its count is mixed in from other states, and its weight in the filled states and at the Fermi level depends much on the projection.", "These states are calculated without spin–orbit coupling, which would split Au 5d."], "structure": {"cell": {"a": 19.196, "b": 5.389, "c": 7.159, "beta": 108.75}, "sites": [["La", "4i", 0.0888, 0, 0.4675], ["La", "4i", 0.1691, 0, 0.0106], ["La", "4i", 0.2991, 0, 0.6623], ["La", "4i", 0.48, 0, 0.2172], ["Ag", "4i", 0.3285, 0, 0.2622], ["Au", "2a", 0, 0, 0]], "relaxed_in": "r²SCAN", "starting_structure": "a calculated one from the Alexandria database"}, "values": {"filled_shells": {"La 5d": {"electrons_per_atom": 2.3, "centre_eV": -1.15, "lower_mark_eV": -3.9, "upper_mark_eV": -0.2}, "La 4f": {"electrons_per_atom": 0.1, "centre_eV": -1.02, "lower_mark_eV": -4.7, "upper_mark_eV": -0.1}, "Ag 4d": {"electrons_per_atom": 9.7, "centre_eV": -5.2, "lower_mark_eV": -5.3, "upper_mark_eV": -5.1}, "Au 5d": {"electrons_per_atom": 9.5, "centre_eV": -4.96, "lower_mark_eV": -5.1, "upper_mark_eV": -4.8}}, "states_at_the_fermi_level_per_eV_per_atom": 0.93, "mean_states_per_eV_per_atom_in_ranges_from_the_fermi_level": {"−1.5 to 0 eV": 1.02, "−0.3 to 0 eV": 0.93, "0 to 0.3 eV": 1.09, "0 to 1.5 eV": 1.64}, "shares_at_the_fermi_level_percent": {"La 5d": 73, "La 4f": 9, "Ag 4d": 1, "Au 5d": 1, "the rest": 16}, "states_at_the_fermi_level_per_eV_per_atom_of_its_element": {"La 5d": 0.94, "La 4f": 0.12, "Ag 4d": 0.052, "Au 5d": 0.091}}, "ground_state": {"method": "r²SCAN", "program": "our DFT code", "energy_above_hull_meV_per_atom": 20, "magnetic_order": "none"}, "notes_on_the_results": {"notes": ["Within 1.5 eV of the Fermi level the density of states, per eV and atom and averaged over about 0.1 eV, is highest (2.83) at the upper end of that range. Within 1.5 eV of the Fermi level it is lowest (0.82) at −1.40 eV."]}, "run_times": {"this_property": ["Our DFT code, r²SCAN single point with density of states (11 atoms, 294 k-points, 1,690-point k-mesh for the density of states): 2.1 min on 16 vCPUs (AMD EPYC)."]}}